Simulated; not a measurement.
{"formula": "Rb2ZrBr8", "space_group": "C2/m", "property": "effective masses", "method": {"name": "r²SCAN+rVV10 without spin–orbit coupling or phonons, as the bare bands' conductivity masses, averaged over each edge's carriers at 300 K", "program": "The DFT code and BoltzTraP2 26.3.1", "known_error": "In our tests against HSE06 with spin–orbit coupling, r²SCAN's mean masses were 8% off for the electrons of 12 semiconductors and 13% off for the holes of nine, which were mostly too light."}, "notes": ["A carrier's mass is the harmonic mean over directions.", "The distance to the next band is the least at one k-point, among the states within 0.1 eV of the edge.", "Values are capped at 50 mₑ. A heavier mass is only rough, and the interpolation's noise can make it far too light.", "Coordinates of k are in the reciprocal axes of the conventional cell.", "The remaining notes are on the crystal's structure and ground state.", "The gap of a halide in r²SCAN+rVV10 is typically 25 to 35% too narrow, by our tests."], "structure": {"cell": {"a": 11.381, "b": 10.979, "c": 8.141, "beta": 121.73}, "sites": [["Rb", "4i", 0.205, 0, 0.6173], ["Zr", "2a", 0, 0, 0], ["Br", "4i", 0.2703, 0, 0.261], ["Br", "4i", 0.4377, 0, 0.0827], ["Br", "8j", 0.032, 0.1671, 0.7948]], "relaxed_in": "r²SCAN+rVV10", "starting_structure": "a calculated one from the Alexandria database"}, "values": {"electron_mass_mₑ": 1.5, "electron_masses_by_direction_mₑ": {"along a": 0.49, "along b": "over 50", "normal to the ab plane": "over 50"}, "electron_mass_within_layers_mₑ": 0.97, "electron_density_of_states_mass_mₑ": 9.3, "effective_density_of_conduction_states_at_300_K_per_cm3": 7.2e+20, "conduction_bottom_at": "zone-boundary point k = (0.5, 0.5, −0.5)", "distance_to_the_next_conduction_band_eV": 0.78, "hole_mass_mₑ": 2.0, "hole_masses_by_direction_mₑ": {"along b": 0.78, "at 13° from [10−1]": 5.6, "at 9° from [101]": 14}, "hole_mass_within_layers_mₑ": 8.0, "hole_density_of_states_mass_mₑ": 3.3, "effective_density_of_valence_states_at_300_K_per_cm3": 1.5e+20, "valence_top_at": "zone-boundary point k = (0, 1, 0)", "distance_to_the_next_valence_band_eV": 0.34}, "ground_state": {"method": "r²SCAN+rVV10", "program": "dft", "energy_above_hull_meV_per_atom": 91, "magnetic_order": "none"}, "notes_on_the_results": {"notes": ["Electrons, whose edge lies at the zone-boundary point k = (0.5, 0.5, −0.5): 0.49 mₑ along a, 160 along b and 680 normal to the ab plane, with a harmonic mean of 1.45. Within the layers the mass runs from 0.49 mₑ along a to 680 normal to the ab plane, with a harmonic mean of 0.97, or 0.96 with the heavier counted as 50. Their density-of-states mass, with all bands and valleys, is 9.35 mₑ. At the edge's own wavevector, the next band lies 0.92 eV higher. Among the states within 0.1 eV of the edge, that vertical distance falls to about 0.78 eV."]}, "run_times": {"this_property": ["r²SCAN+rVV10 single point with band energies, 5 runs (11 atoms, 24 k-points): from 7 s (bands at 37 k-points) to 64 s (bands at 271 k-points) on 16 vCPUs (Intel Xeon), summing to 2.0 min.", "BoltzTraP2, band interpolation and Boltzmann transport (11 atoms, 3 bands, 526 irreducible k-points): 3 s on 4 vCPUs (Intel Xeon).", "Together these used 32 vCPU-minutes."]}}